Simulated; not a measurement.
{"formula": "NiSe2", "space_group": "Pa-3", "property": "sound speeds, the Debye temperature, and rough estimates of the thermal conductivity", "method": {"name": "Christoffel's equation for sound, starting from the crystal as relaxed in PBE+U (U = 6.2 eV on Ni)", "program": "dft", "run_in": "PBE+U", "by_quantity": ["Debye temperature, longitudinal speed of sound, transverse speed of sound: PBE+U, from the elastic constants"], "in_general": "The elastic constants, from strained cells in the ground state's own method, give the speeds and the Debye temperature. Cahill's model gives the conductivity of a glass, and Slack's formula a rough one for the crystal, with no scattering calculated and the anharmonicity guessed from Poisson's ratio. In our test on 51 measured crystals, with r²SCAN's elastic constants, Slack's was typically off by a factor of 2.6, either way. The ground state's own program gives the stresses. Our own scripts fit the elastic constants to them, and apply the published formulas."}, "values": {"longitudinal_sound_speed_of_a_polycrystal_in_km/s": 4.32, "shear_sound_speed_of_a_polycrystal_in_km/s": 2.51, "Debye_mean_of_the_sound_speeds_in_km/s": 2.78, "highest_sound_speed_in_any_direction_in_km/s": 4.45, "lowest_sound_speed_in_any_direction_in_km/s": 2.28, "acoustic_impedance_of_a_polycrystal_in_MRayl": 26.4, "Debye_temperature_from_the_elastic_constants_in_K": 307, "least_lattice_thermal_conductivity_at_300_K_by_Cahill's_model_in_W/(m_K)": 0.67, "lattice_thermal_conductivity_at_300_K_by_Slack's_formula_in_W/(m_K)": 5.3}, "structure": {"cell": {"a": 6.176}, "sites": [["Ni", "4a", 0, 0, 0], ["Se", "8c", 0.3881, 0.3881, 0.3881]], "relaxed_in": "PBE+U (U = 6.2 eV on Ni)", "starting_structure": "a measured one from the Crystallography Open Database"}, "notes_on_the_results": {"notes": ["Sound, from the elastic constants by the DFT code's PBE+U: in a polycrystal 4.32 km/s lengthwise and 2.51 in shear, from a bulk modulus of 62.4 GPa, a shear modulus of 38.6 GPa and a density of 6.11 g/cm³. Its acoustic impedance is 26.4 MRayl.", "The three waves' speeds in km/s are 4.14, 2.68 and 2.68 along a. Over all directions they range from 2.28 to 4.45.", "Debye temperature: 307 K, from a mean speed of 2.78 km/s, which is over the single crystal's directions and weights the slowest waves most.", "Cahill's model gives 0.67 W/(m K) at 300 K for the conductivity that its lattice would have as a glass, which is roughly the least that it could have.", "Slack's formula gives 5.3 W/(m K) at 300 K, for 12 atoms in the primitive cell and a Grüneisen parameter of 1.47, which is only guessed from Poisson's ratio, 0.24. No scattering of phonons was calculated."]}, "run_times": {"this_calculation": ["PBE+U relaxation in a fixed cell for the elastic constants, 7 runs (24 atoms, 144 k-points, spin-polarised): from 2.9 min (1 step) to 16 min (5 steps) on 16 vCPUs, summing to 66 min."]}}